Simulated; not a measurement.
{"material": "amorphous Si₀.₆Al₀.₄O₁.₈ on InAs", "family": "amorphous insulators on silicon, germanium and other cubic channels", "design": {"channel": "InAs", "host": "Si", "guest": "Al", "share": 0.4, "nitrogen": 0}, "what": "band alignment of amorphous Si₀.₆Al₀.₄O₁.₈ and InAs(001), as the mean of 10 stacks", "method": "A stack is periodic, with two abrupt interfaces on InAs(001), and has no native oxide, interlayer, hydrogen or fixed charge. Both of the channel's faces end in In. The insulator has just enough extra anions to take the electrons of the faces' cut bonds. The insulator was melted and quenched between the faces by the learned potential PET-MAD, with every mass set to 25 u, under restraints that keep the channel whole, its back bonds free of anions, the anions apart and the film unpolarised. Then r²SCAN relaxed it for up to about eight steps at one k-point, with the channel's inner planes held, and lined up the two sides by the potentials at their atoms. The insulator's edges are medians over 6 cells of the glass alone, which PET-MAD quenched and r²SCAN relaxed. They are from PBE0 with 1/ε∞ of exact exchange, in one snapshot of PET-MAD's zero-point and 300 K vibrations. The channel's edges are HSE06's at r²SCAN's lattice, with the valence edge raised as spin–orbit coupling raises r²SCAN's. The code is our DFT code, but for the channel's lattice and spin–orbit shift and the glass's ε∞, which are VASP's. The optical permittivity is from r²SCAN in VASP.", "check_against_measurements": {"summary": "This method failed its check, against internal photoemission from one group on 12 channels and photoemission from seven groups on silicon. Between channels, a change in the insulator's conduction edge over the channel's valence edge was 0.68 eV off (root mean square), where 0.5 was allowed and predicting no change gives 0.70. A change of insulator was 0.69 eV off for electrons, against 0.64, and 0.87 for holes, against 0.92. Without silica, both were about twice as far off as predicting no change. Against internal photoemission, the conduction edges of insulators other than silica lay 0.5 eV too low on silicon, on average, and 0.5 eV too high on germanium. Barriers for holes were 0.7 eV too high on average, and Al₂O₃'s and HfO₂'s on silicon 0.9 to 2.3 eV too high. Nine of the alloy channels weren't compared, SiGe among them. The channel's gap, which the barrier for electrons subtracts, is unchecked, as are the density, the permittivity and the bonds.", "properties": {}}, "caveats": ["The potential feels no long-range field, and it sets where the ions near the interface end up, and so the interface's dipole. Melting eight pairs again in r²SCAN moved their mean barriers by up to 0.7 eV, and the standard errors leave that out.", "A stack has a gap if r²SCAN gives it over 0.3 eV at its one k-point. The others are averaged in, and the mean is unsound if they are the majority.", "By our own rule, a cell is partly crystallised if its cations' strongest Bragg peak is over half a perfect crystal's. Glassy ones have 0.15 to 0.4 of it, and some lie between.", "The hybrid's gaps of these glasses can miss those of real films by about 2 eV either way. Silica's is 9.9 eV against a measured 8.9 (Afanas'ev and Stesmans, 2000)."], "percent_of_stacks_with_a_gap": 90.0, "channel_gap_ev": 0.236, "values": {"electron_barrier_ev": 5.133, "hole_barrier_ev": 3.338, "insulator_gap_ev": 8.708, "density_g_cm3": 2.327, "optical_permittivity": 2.228}, "standard_errors_of_sampling": {"electron_barrier_ev": 0.191, "hole_barrier_ev": 0.197, "insulator_gap_ev": 0.133, "density_g_cm3": 0.031, "optical_permittivity": 0.021}, "standard_deviation_between_stacks_ev": 0.575, "with_the_glass_edges_from": {"r2scan": {"electron_barrier_ev": 4.0, "hole_barrier_ev": 0.813}, "hse06": {"electron_barrier_ev": 4.236, "hole_barrier_ev": 1.69}, "dielectric_dependent_pbe0_at_rest": {"electron_barrier_ev": 5.241, "hole_barrier_ev": 3.524}}, "partly_crystallised_but_counted_with_the_rest": {"stacks": "0 of 10", "cells_of_the_glass": "0 of 6"}, "definitions": "The barrier for holes is the channel's valence edge less the insulator's, and that for electrons is the insulator's conduction edge less the channel's. By our own rule, the glass's valence edge passes over one filled level for every 20 anions, which in oxides usually puts it 0.2 to 0.7 eV under the highest, and with nitrogen can put it further. Its conduction edge passes over up to as many empty levels that are spread over fewer than ten atoms.", "run_times": ["r²SCAN and HSE06 on the channel's crystal in our DFT code (8 atoms): 52 s on 16 vCPUs (AMD EPYC).", "melt, quench and vibrations of the glass with PET-MAD, 6 runs (112 atoms): 2,626 to 3,510 s each on 4 vCPUs (AMD EPYC).", "r²SCAN relaxation of the glass in our DFT code, 6 runs (112 atoms): 91 to 248 s each on 16 vCPUs (AMD EPYC, Intel Xeon).", "levels of the glass in our DFT code, once with HSE06 and twice with dielectric-dependent PBE0, 6 runs (112 atoms): 170 to 353 s each on 16 vCPUs (AMD EPYC, Intel Xeon).", "melt and quench of the insulator on the channel with PET-MAD, 10 runs (282 atoms): 1,444 to 2,206 s each on 16 vCPUs (AMD EPYC).", "r²SCAN relaxation of the stack in our DFT code, 10 runs (282 atoms): 277 to 1,041 s each on 16 vCPUs (AMD EPYC, Intel Xeon)."]}